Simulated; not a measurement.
{"formula": "ScMn3Pt4", "space_group": "Pmma", "property": "magnetic ground state among collinear orders", "method": {"name": "r²SCAN", "program": "dft", "known_error": "On metals of V to Ni other than oxides and halides in our tests, it told rightly whether a magnet has a net moment or is an antiferromagnet in 82 of 96, made strong magnets' net moments 14% too large on average, and gave moments to 13 of 22 that have no magnetic order. Its competing phases and elements may have used any of our builds. Put on one zero, their energies agreed within 0.13 meV per atom in nine of ten, but about one magnetic run in fifty ended in another state."}, "notes": ["The moments are spins alone, and a site's is that within a sphere whose radius is about 0.4 of its atom's shortest bond.", "A label such as Mn1 counts that element's sites, in the structure's order.", "The values with spin–orbit coupling rest on a further run, with no atom moved and the spins started along c. All the others leave it out.", "Plain r²SCAN's moments in the antiferromagnetic metals that we tested were about right where the measured ones are large, but 1 to 2 μB too high where those are about 2 μB or less. Plain r²SCAN also gives moments, small or large, to many metals that have no magnetic order.", "r²SCAN's large moments on Mn made several metals' volumes over 5% too large in our tests."], "caution": "Some of these results are doubtful; see the notes after them.", "values": {"magnetic_order": "antiferromagnetic", "kind_of_order_is_decided_in_this_method": true, "net_moment_μB_per_formula_unit": 0.0, "site_moments_μB": {"Mn1": [4.07, -4.07], "Mn2": [4.1, -4.1], "Mn3": [4.08, -4.08], "Pt1": [0.07, -0.07], "Pt2": [0.04, -0.04]}, "with_spin_orbit": {"sizes_of_spin_moments_μB": {"Mn": 4.07}}, "without_it_on_the_same_k_points": {"sizes_of_spin_moments_μB": {"Mn": 4.08}}, "list_of_orders": [{"order": "spins opposed in all of the Mn2–Mn3 pairs at 2.93 Å, none of the Mn1–Mn3 pairs at 3.01 Å, none of the Mn2–Mn2 pairs at 4.62 Å and none at 4.65 Å", "energy_meV_per_magnetic_atom": -84}, {"order": "the ground state's order (spins opposed in half of the Mn2–Mn3 pairs at 2.93 Å, all of the Mn1–Mn3 pairs at 3.01 Å, none of the Mn2–Mn2 pairs at 4.62 Å and all at 4.65 Å)", "energy_meV_per_magnetic_atom": -83}, {"order": "spins opposed in all of the Mn2–Mn3 pairs at 2.93 Å, half of the Mn1–Mn3 pairs at 3.01 Å, none of the Mn2–Mn2 pairs at 4.62 Å and none at 4.65 Å", "energy_meV_per_magnetic_atom": -81}, {"order": "parallel spins", "energy_meV_per_magnetic_atom": 0}]}, "structure": {"cell": {"a": 9.154, "b": 5.774, "c": 4.695}, "sites": [["Sc", "2a", 0, 0, 0], ["Mn", "2b", 0, 0.5, 0], ["Mn", "2e", 0.25, 0, 0.4112], ["Mn", "2f", 0.25, 0.5, 0.3888], ["Pt", "4h", 0, 0.2566, 0.5], ["Pt", "4k", 0.25, 0.257, 0.8888]], "relaxed_in": "r²SCAN", "starting_structure": "a calculated one from the Alexandria database"}, "ground_state": {"method": "r²SCAN", "program": "dft", "energy_above_hull_meV_per_atom": 40}, "notes_on_the_results": {"notes": ["By their coarse meshes of k-points, the list's energies can be several meV off.", "Spins are opposed in half of the Mn2–Mn3 pairs at 2.89 Å and in all of the Mn1–Mn3 pairs at 2.93 Å.", "This is the lowest state found from 34 collinear starts. The list's distances and energies, per Mn, are from rougher runs with fewer k-points, on the structure relaxed from parallel spins. With the two compared states relaxed and with the full k-points, this state lies 102 meV per Mn below parallel spins. The order that is lowest in the list ends 12.5 meV per Mn above this one. The list leaves out further states, from −80 up.", "In its magnetic order, a distortion shifts atoms by up to 0.03 Å, which is averaged out in the structure that is given."]}}